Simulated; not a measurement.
{"formula": "Y4AsPSe2", "space_group": "P2/m", "property": "electron–phonon coupling and superconductivity", "method": {"name": "Harmonic phonons and their coupling to the electrons by linear response in r²SCAN, without spin–orbit coupling, and then the isotropic Eliashberg equations, with an assumed μ* of 0.13, the conventional value (arXiv:cond-mat/9604124), which we take at the phonons' root mean square energy", "program": "dft", "known_error": "In our tests on 39 superconductors it gave 0.3 to 5.5 times the measured transition temperature, and typically 1.3 times, on 20 its λ was typically 1.5 times the value inferred from experiment, and a few metals that hardly superconduct, or don't, got transitions of up to 12 K."}, "notes": ["The mesh of phonons stands for a supercell 12 Å wide. The electrons' smearing of 0.4 eV, with which the phonons were calculated, can hide a weak charge-density wave. For the sums over the Fermi surface, the phonons and their coupling were interpolated onto a much denser mesh.", "A transition temperature of zero means that none was found down to 0.1 K."], "caution": "Some of these results are doubtful; see the notes after them.", "structure": {"cell": {"a": 7.036, "b": 4.057, "c": 7.097, "beta": 109.27}, "sites": [["Y", "2m", 0.2612, 0, 0.7687], ["Y", "2n", 0.2495, 0.5, 0.2343], ["As", "1a", 0, 0, 0], ["P", "1e", 0.5, 0.5, 0], ["Se", "1f", 0, 0.5, 0.5], ["Se", "1g", 0.5, 0, 0.5]], "relaxed_in": "r²SCAN", "starting_structure": "a calculated one from the Alexandria database"}, "values": {"electron_phonon_coupling_lambda": 0.3, "lambda_by_the_element_that_moves": {"Y": 0.17, "As": 0.03, "P": 0.03, "Se": 0.07}, "three_lowest_branches_share_of_lambda_percent": 10, "most_strongly_coupled_share_of_the_zone_that_gives_half_of_lambda_percent": 44, "superconducting_temperature_K": 0.0, "superconducting_temperature_at_other_mu_star_K": {"0.10": 0, "0.16": 0}, "superconducting_temperature_anisotropic_K": 0.0, "sommerfeld_coefficient_with_phonon_enhancement_mJ_per_K2_per_mol_of_formula_units": 8.5, "states_of_both_spins_at_fermi_level_per_eV_per_atom": 0.35, "plasma_energy_eV": 4.5, "root_mean_square_fermi_speed_1e6_m_per_s": 0.73, "coupling_weighted_logarithmic_mean_phonon_energy_meV": 18, "coupling_weighted_root_mean_square_phonon_energy_meV": 20, "lambda_times_mean_square_phonon_energy_meV2": 120, "phonon_energy_below_which_half_of_lambda_lies_meV": 18, "highest_phonon_energy_meV": 38}, "ground_state": {"method": "r²SCAN", "program": "dft", "energy_above_hull_meV_per_atom": 1, "magnetic_order": "none"}, "notes_on_the_results": {"notes": ["With an eighth of the points on the mesh for the Fermi surface, λ comes out 2% lower. The full mesh's density of states is within 3% of the converged one. The phonons' own mesh wasn't refined. The phonons were calculated directly at none of the wavevectors that would double the primitive cell, so an instability there could be missed."]}, "run_times": {"this_property": ["r²SCAN single point (8 atoms, 54 k-points): 7 s on 4 vCPUs (Intel Xeon).", "r²SCAN single point (8 atoms, 432 k-points): 15 s on 16 vCPUs (Intel Xeon).", "r²SCAN relaxation (8 atoms, 224 k-points, 2 steps): 10 s on 16 vCPUs (Intel Xeon).", "r²SCAN DFPT electron–phonon coupling with its ground state, Boltzmann resistivity and Eliashberg equations (8 atoms, 243 k-points, 9-point q-mesh, 4,608-point fine k- and q-mesh): 20 min on 60 vCPUs (Intel Xeon).", "Together these used 20 vCPU-hours."]}}